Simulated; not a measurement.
{"material": "amorphous SiO₂/largely crystalline HfO₂ with an oxide layer of V", "family": "dipole layers between amorphous silica and largely crystalline hafnia", "design": {"dopant": "V", "codopant": null, "share": 50}, "added_cations_1e14_per_cm2": {"V": 7.26}, "method": "Learned potentials made this structure. NEP89 quenched the two films, and PET-MAD relaxed them, and then, with every mass set to 25 u, melted the middle of the stack at 5000 K, held it at 3200 K for 4.5 ps, cooled it to 1400 K in 9 ps and then to 100 K, and relaxed it. r²SCAN at 500 eV (PAW, Γ point, dipole correction) then relaxed it for up to 12 steps, towards 0.12 eV/Å. Atoms tagged 0 stayed where the potentials put them, and those tagged 2 moved as one body. The undoped stacks' and crystalline oxides' values were calculated beforehand in the DFT code, with the same PAW files. A threshold shift is the vacuum step of a blank, which is the same stack with a layer of HfO₂, less this stack's.", "check_against_measurements": "This method missed its check: for six elements, differences between mean shifts were 0.32 V off, where 0.25 was allowed and predicting no change gives 0.44. That supports a large change's direction, and not its size. The other quantities are unchecked. No measured shift was compared for V.", "limits": "There is no silicon channel, gate metal or fixed charge, and the layer was put at the interface by hand. The potentials have no explicit long-range electrostatics. PET-MAD's energies favour large dipoles more than r²SCAN's do, so it probably exaggerates differences between layers. The slab's free faces can set its gap. The melt's height is fixed by an assumed volume for each oxide, which the added thickness mostly repeats.", "note": "This is one small glass. Its step scatters from glass to glass by 0.6 to 1.2 V, depending on the layer, so only the mean of many is a prediction. A state's shares are as the DFT code divides it among the atoms, and another division would give other shares.", "zero_of_the_shifts": "The blank only adds HfO₂ to HfO₂, which should shift nothing, yet its vacuum step lies 0.26 ± 0.05 V from that of the stack with no layer, for an unknown cause. So the zero of these shifts is unsure by about that much, and those from the blank were mostly more negative than the measured ones.", "threshold_shift_of_all_cells_V": {"mean": -0.254, "standard_error": 0.067, "cells": 125, "mean_from_the_stack_with_no_layer": 0.003}, "r2SCAN": {"vacuum_step_hafnia_less_silica_eV": -1.554, "slab_gap_eV": 1.814, "highest_filled_state_shares": {"Si": 0.02, "O": 0.95, "Hf": 0.02, "V": 0.01}, "lowest_empty_state_shares": {"Si": 0.01, "O": 0.26, "Hf": 0.0, "V": 0.72}, "threshold_shift_V": -0.287, "largest_force_left_eV_per_angstrom": 0.072, "dopants": {"V": {"effective_coordination_number": 3.78, "oxygen_bond_angstrom": 1.716, "share_of_its_oxygens_on_Si": 0.11, "share_of_its_oxygens_on_Hf": 0.64}}, "Si_O_Si_bridges": 45, "oxygens_on_one_Si": 6, "O_O_bonds": 0}, "structure_from_the_learned_potentials": {"cell_angstrom": [10.5, 10.5, 30.0], "elements": "Si O O O O Si Si O O O Si O Si O O Si Si O Si Si O O O O O O O Si O O Si O O O O O O O Si O Si Si O O Si O Si O O O O Si O O O O Si O O O Si O O Si O O Si O O Si Si Si O O O O Hf O O Hf Hf O O O O O Hf O O O O O Hf O O O Hf O O O O O O Hf O O Hf Hf Hf O O O O O Hf O O Hf Hf Hf O O Hf O O Hf O O O O Hf Hf O O Hf O Hf O Hf Hf O Hf Hf O O O O O O O V V O V O O O V O O O O V O V O O O O O V V", "tags": "1111101001001000110101010100110100111100100110101001001000011110010110111121112112111211121211222122111121221212211111122222212121221122221222221111111111111111111111111111", "positions_angstrom": [[9.753, 2.762, 12.118], [6.772, 8.891, 12.075], [2.433, 8.396, 11.213], [0.188, 9.718, 11.626], [3.625, 0.367, 14.463], [1.683, 9.349, 5.876], [9.196, 6.749, 9.616], [3.358, 4.165, 8.471], [4.925, 0.256, 5.633], [9.184, 5.473, 10.641], [9.61, 0.079, 6.06], [5.833, 0.377, 8.1], [4.884, 2.026, 10.811], [0.012, 7.313, 8.752], [5.95, 8.423, 5.304], [5.747, 9.278, 8.37], [7.754, 1.856, 9.881], [0.773, 3.387, 11.9], [7.364, 8.308, 6.148], [5.061, 3.62, 13.274], [2.105, 6.207, 7.719], [0.227, 5.84, 12.542], [8.967, 1.576, 5.882], [9.756, 1.354, 12.962], [4.511, 8.769, 7.424], [5.525, 9.017, 9.912], [7.072, 8.589, 7.731], [4.584, 9.181, 5.83], [8.722, 7.97, 10.611], [5.204, 0.567, 11.517], [1.116, 0.447, 8.181], [7.532, 0.284, 10.328], [8.209, 4.13, 6.572], [3.106, 8.949, 5.152], [8.221, 6.676, 12.833], [0.248, 5.467, 21.198], [6.302, 2.553, 10.178], [3.951, 4.143, 14.33], [8.014, 2.541, 6.804], [8.266, 6.064, 8.472], [8.199, 8.162, 12.175], [0.682, 6.831, 7.347], [0.907, 7.991, 6.269], [2.298, 0.529, 12.108], [6.28, 9.963, 11.003], [1.533, 2.036, 8.166], [10.085, 10.255, 13.016], [8.243, 2.182, 8.376], [1.449, 5.089, 10.06], [2.145, 10.183, 7.187], [6.48, 2.259, 6.396], [1.7, 9.822, 11.102], [10.131, 0.107, 7.617], [10.202, 5.732, 6.691], [6.385, 10.166, 14.306], [7.892, 6.78, 5.979], [8.597, 5.654, 6.923], [3.987, 2.076, 7.206], [8.492, 9.428, 5.74], [8.895, 3.972, 12.819], [1.297, 4.947, 11.687], [3.655, 6.477, 9.909], [9.009, 2.407, 10.737], [5.31, 1.259, 6.837], [0.48, 10.253, 5.182], [3.683, 1.888, 9.743], [3.064, 2.584, 8.404], [1.52, 10.368, 9.619], [2.673, 5.698, 12.188], [2.675, 5.5, 9.039], [3.354, 7.043, 11.426], [9.159, 5.486, 12.274], [1.974, 2.911, 19.352], [7.272, 0.135, 20.713], [1.986, 9.317, 23.034], [7.28, 2.735, 21.006], [7.176, 9.108, 19.206], [2.554, 8.007, 19.218], [8.984, 9.317, 23.032], [4.498, 6.102, 14.101], [1.94, 6.717, 20.768], [3.736, 8.991, 24.846], [5.169, 8.59, 19.661], [0.369, 7.975, 20.56], [0.199, 0.274, 21.267], [1.981, 1.345, 22.832], [0.235, 4.067, 19.407], [3.725, 8.681, 16.849], [3.713, 5.577, 21.11], [5.485, 4.066, 23.032], [1.834, 5.429, 19.199], [8.986, 4.069, 23.036], [5.575, 6.707, 20.764], [8.948, 9.162, 13.246], [3.734, 1.298, 24.786], [0.234, 6.55, 24.797], [3.736, 10.43, 23.316], [6.921, 4.771, 17.414], [7.235, 6.549, 24.792], [1.986, 4.069, 23.031], [0.53, 3.72, 17.226], [9.017, 8.351, 19.095], [3.506, 8.188, 21.399], [5.59, 1.604, 20.715], [0.238, 3.739, 24.846], [7.269, 7.892, 20.888], [5.485, 7.845, 24.422], [0.234, 10.432, 23.317], [7.434, 4.204, 19.443], [7.234, 3.74, 24.848], [0.173, 2.75, 20.983], [0.234, 8.993, 24.845], [8.983, 1.346, 22.836], [4.139, 2.897, 20.616], [3.546, 4.323, 19.247], [1.551, 2.262, 14.51], [6.31, 2.481, 18.751], [9.067, 1.532, 20.665], [9.08, 6.894, 20.666], [8.984, 7.846, 24.423], [8.986, 6.597, 22.838], [3.736, 6.549, 24.794], [5.484, 2.594, 24.422], [5.482, 1.344, 22.836], [0.234, 1.299, 24.789], [1.865, 1.416, 20.708], [7.233, 8.99, 24.847], [9.006, 2.91, 19.092], [5.483, 6.592, 22.839], [2.917, 6.744, 15.259], [8.985, 2.594, 24.422], [1.984, 7.846, 24.426], [9.843, 0.446, 18.925], [7.268, 5.452, 21.175], [0.235, 5.184, 23.323], [5.486, 9.316, 23.03], [3.736, 5.183, 23.321], [7.236, 1.298, 24.793], [0.537, 8.985, 18.724], [7.236, 5.181, 23.32], [1.984, 6.597, 22.841], [1.985, 2.594, 24.418], [7.236, 10.432, 23.319], [3.735, 3.74, 24.846], [0.814, 10.163, 14.146], [7.528, 10.42, 17.651], [3.983, 3.025, 17.636], [4.332, 3.029, 11.932], [9.966, 9.573, 16.821], [6.604, 7.385, 18.093], [0.659, 2.372, 16.231], [9.144, 0.387, 17.321], [5.525, 5.18, 19.411], [2.102, 0.794, 13.843], [9.072, 5.463, 19.26], [5.606, 1.185, 16.275], [5.738, 6.47, 15.655], [2.859, 7.335, 16.869], [5.927, 2.293, 13.777], [1.467, 1.257, 17.024], [1.177, 7.736, 17.272], [3.986, 5.989, 17.672], [5.397, 0.842, 14.59], [3.734, 0.249, 21.211], [3.569, 9.214, 20.044], [9.489, 1.719, 16.18], [4.459, 7.376, 12.517], [4.727, 0.559, 18.944], [5.873, 4.966, 13.026], [2.038, 10.311, 19.437], [5.852, 6.077, 17.313], [5.088, 1.788, 17.806]]}, "structure_after_r2SCAN": {"cell_angstrom": [10.5, 10.5, 30.0], "elements": "Si O O O O Si Si O O O Si O Si O O Si Si O Si Si O O O O O O O Si O O Si O O O O O O O Si O Si Si O O Si O Si O O O O Si O O O O Si O O O Si O O Si O O Si O O Si Si Si O O O O Hf O O Hf Hf O O O O O Hf O O O O O Hf O O O Hf O O O O O O Hf O O Hf Hf Hf O O O O O Hf O O Hf Hf Hf O O Hf O O Hf O O O O Hf Hf O O Hf O Hf O Hf Hf O Hf Hf O O O O O O O V V O V O O O V O O O O V O V O O O O O V V", "tags": "1111101001001000110101010100110100111100100110101001001000011110010110111121112112111211121211222122111121221212211111122222212121221122221222221111111111111111111111111111", "positions_angstrom": [[9.787, 2.786, 12.124], [6.861, 8.939, 12.077], [2.57, 8.395, 11.249], [0.318, 9.74, 11.645], [3.808, 0.298, 14.534], [1.683, 9.349, 5.876], [9.199, 6.754, 9.615], [3.358, 4.165, 8.471], [4.925, 0.256, 5.633], [9.159, 5.489, 10.652], [9.61, 0.079, 6.06], [5.833, 0.377, 8.1], [4.91, 2.028, 10.818], [0.012, 7.313, 8.752], [5.95, 8.423, 5.304], [5.747, 9.278, 8.37], [7.775, 1.876, 9.887], [0.801, 3.404, 11.89], [7.364, 8.308, 6.148], [5.222, 3.556, 13.296], [2.105, 6.207, 7.719], [0.244, 5.864, 12.516], [8.967, 1.576, 5.882], [9.827, 1.381, 12.966], [4.511, 8.769, 7.424], [5.578, 9.0, 9.916], [7.072, 8.589, 7.731], [4.584, 9.181, 5.83], [8.784, 7.995, 10.614], [5.241, 0.557, 11.472], [1.116, 0.447, 8.181], [7.576, 0.297, 10.303], [8.209, 4.13, 6.572], [3.106, 8.949, 5.152], [8.269, 6.728, 12.854], [0.953, 5.579, 21.266], [6.322, 2.568, 10.185], [4.235, 4.216, 14.398], [8.014, 2.541, 6.804], [8.266, 6.064, 8.472], [8.288, 8.209, 12.18], [0.682, 6.831, 7.347], [0.907, 7.991, 6.269], [2.468, 0.502, 12.097], [6.336, 9.971, 10.982], [1.533, 2.036, 8.166], [10.208, 10.298, 13.019], [8.243, 2.182, 8.376], [1.432, 5.104, 10.038], [2.145, 10.183, 7.187], [6.48, 2.259, 6.396], [1.819, 9.811, 11.091], [10.131, 0.107, 7.617], [10.202, 5.732, 6.691], [6.502, 10.059, 14.321], [7.892, 6.78, 5.979], [8.597, 5.654, 6.923], [3.987, 2.076, 7.206], [8.492, 9.428, 5.74], [8.946, 3.992, 12.843], [1.31, 4.966, 11.667], [3.682, 6.448, 9.903], [9.018, 2.43, 10.755], [5.31, 1.259, 6.837], [0.48, 10.253, 5.182], [3.695, 1.926, 9.761], [3.064, 2.584, 8.404], [1.579, 10.355, 9.609], [2.688, 5.682, 12.163], [2.675, 5.5, 9.039], [3.434, 6.988, 11.442], [9.17, 5.507, 12.284], [2.713, 3.045, 19.489], [7.982, 0.254, 20.704], [2.682, 9.438, 23.105], [7.982, 2.858, 21.057], [7.874, 9.196, 19.166], [3.255, 8.132, 19.287], [9.681, 9.438, 23.104], [4.962, 6.094, 14.109], [2.638, 6.838, 20.836], [4.432, 9.112, 24.918], [5.854, 8.679, 19.641], [1.059, 8.083, 20.632], [0.88, 0.371, 21.338], [2.678, 1.465, 22.904], [0.946, 4.186, 19.496], [4.309, 8.759, 16.829], [4.403, 5.687, 21.172], [6.181, 4.186, 23.104], [2.537, 5.562, 19.265], [9.682, 4.19, 23.107], [6.241, 6.864, 20.848], [9.064, 9.202, 13.24], [4.431, 1.419, 24.858], [0.93, 6.671, 24.869], [4.433, 10.551, 23.387], [7.59, 4.921, 17.45], [7.932, 6.67, 24.863], [2.683, 4.19, 23.102], [1.246, 3.9, 17.298], [9.718, 8.456, 19.136], [4.27, 8.306, 21.453], [6.31, 1.699, 20.78], [0.934, 3.86, 24.917], [7.946, 8.008, 20.873], [6.181, 7.965, 24.494], [0.93, 10.553, 23.388], [8.112, 4.335, 19.495], [7.93, 3.86, 24.919], [0.859, 2.851, 21.053], [0.931, 9.113, 24.917], [9.679, 1.466, 22.907], [5.015, 3.101, 20.604], [4.268, 4.477, 19.284], [1.905, 2.306, 14.402], [7.078, 2.567, 18.728], [9.735, 1.656, 20.723], [9.764, 7.012, 20.727], [9.681, 7.966, 24.495], [9.683, 6.717, 22.91], [4.433, 6.67, 24.866], [6.181, 2.714, 24.493], [6.179, 1.465, 22.908], [0.931, 1.42, 24.86], [2.516, 1.499, 20.789], [7.93, 9.111, 24.918], [9.708, 3.047, 19.162], [6.179, 6.713, 22.91], [3.438, 6.799, 15.289], [9.682, 2.714, 24.493], [2.68, 7.967, 24.498], [10.592, 0.596, 19.01], [7.943, 5.57, 21.248], [0.932, 5.305, 23.395], [6.182, 9.436, 23.102], [4.432, 5.303, 23.393], [7.932, 1.419, 24.865], [1.232, 9.088, 18.795], [7.932, 5.302, 23.392], [2.68, 6.717, 22.913], [2.682, 2.715, 24.49], [7.933, 10.553, 23.391], [4.431, 3.861, 24.918], [0.953, 10.247, 14.133], [8.282, 10.58, 17.695], [4.706, 3.156, 17.704], [4.401, 3.0, 11.995], [10.744, 9.746, 16.902], [7.293, 7.595, 17.916], [1.326, 2.582, 16.261], [9.902, 0.553, 17.41], [6.235, 5.429, 19.422], [2.328, 0.773, 13.825], [9.751, 5.584, 19.334], [6.076, 1.141, 16.341], [6.303, 6.453, 15.594], [3.474, 7.395, 16.895], [5.998, 2.175, 13.799], [2.202, 1.471, 16.983], [1.82, 7.77, 17.391], [4.658, 6.097, 17.68], [5.578, 0.754, 14.716], [4.424, 0.375, 21.28], [4.283, 9.348, 20.089], [10.176, 1.903, 16.282], [4.629, 7.241, 12.466], [5.407, 0.678, 19.036], [6.148, 4.819, 12.978], [2.746, 10.422, 19.494], [6.519, 6.215, 17.282], [5.784, 1.891, 17.872]]}, "run_times": ["melt and quench of 2 cells with the learned potential PET-MAD, 64 runs (172 atoms): 2,081 to 5,936 s each on 4 vCPUs (AMD EPYC, Intel Xeon).", "r²SCAN relaxation, 128 runs (172 atoms): 104 to 733 s each on 16 vCPUs (AMD EPYC, Intel Xeon).", "HSE06 single point, 4 runs (172 atoms): 557 to 805 s each on 16 vCPUs (AMD EPYC)."]}